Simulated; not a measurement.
{"formula": "LaSc2Pt4Al", "space_group": "R-3m", "property": "electric field gradients and quadrupole couplings", "method": {"name": "r²SCAN", "program": "dft", "known_error": "These runs use's own PAW data, which differ from the ground state's."}, "notes": ["The gradients are for atoms at rest. Vzz is the tensor's principal value of largest size. A coupling is the size of eQVzz/h, for the isotope's tabulated quadrupole moment Q (Stone, IAEA, INDC(NDS)-0833, 2021). A site's number counts its element's sites in the structure's order.", "Spin–orbit coupling is left out, which can move the gradients at and beside Pt. In our tests it moved some heavy elements' by next to nothing, and Bi's in Bi₂Se₃ by over half."], "caution": "Some of these results are doubtful; see the notes after them.", "structure": {"cell": {"a": 4.504, "c": 26.395}, "sites": [["La", "3a", 0, 0, 0], ["Sc", "6c", 0, 0, 0.2372], ["Pt", "6c", 0, 0, 0.1352], ["Pt", "6c", 0, 0, 0.4027], ["Al", "3b", 0, 0, 0.5]], "relaxed_in": "r²SCAN", "starting_structure": "a calculated one from the Alexandria database"}, "values": {"sites": {"La": {"Vzz_1e21_V_per_m2": -1.18, "asymmetry": 0.0, "isotope": "139La", "quadrupole_coupling_size_MHz": 5.9, "highest_NQR_line_MHz": 1.26}, "Sc": {"Vzz_1e21_V_per_m2": 4.04, "asymmetry": 0.0, "isotope": "45Sc", "quadrupole_coupling_size_MHz": 21.5, "highest_NQR_line_MHz": 4.61}, "Pt1": {"Vzz_1e21_V_per_m2": 13.4, "asymmetry": 0.0, "Vzz_axis": "along c (towards a neighbouring Sc)"}, "Pt2": {"Vzz_1e21_V_per_m2": -1.8, "asymmetry": 0.0, "Vzz_axis": "along c (towards a neighbouring Al)"}, "Al": {"Vzz_1e21_V_per_m2": -0.11, "asymmetry": 0.0, "isotope": "27Al", "quadrupole_coupling_size_MHz": 0.401, "highest_NQR_line_MHz": 0.12}}}, "ground_state": {"method": "r²SCAN", "program": "dft", "energy_above_hull_meV_per_atom": 53, "magnetic_order": "none"}, "notes_on_the_results": {"notes": ["By Löwdin's projections in the DFT code, Pt1's d orbitals hold 9.04 electrons, and dxy + dx²−y² − (dxz + dyz)/2 − dz² is −0.03, with z along the axis of Vzz; Pt2's d orbitals hold 9.03 electrons, and dxy + dx²−y² − (dxz + dyz)/2 − dz² is −0.01, with z along the axis of Vzz. These counts move charge from anions to cations, so they compare only between sites with like neighbours, and to about 0.03 electron. A positive imbalance makes Vzz more positive, but uneven p orbitals, which aren't counted, often outweigh it.", "The gradient at Pt1 and Pt2 is what is left of large parts that cancel.", "At La, Sc and Al, a coarser mesh of k-points may change the gradient by up to a quarter, or by 0.04 × 10²¹ V/m² where it is small.", "We haven't compared a gradient at Pt1 and Pt2 with measurement, so the known error doesn't cover it.", "The remaining notes are on the crystal's structure and ground state.", "Spin–orbit coupling takes the ground state's density of states at the Fermi level from 0.75 to 0.49 per eV per atom. So large a change may come from a sharp peak, and is then unreliable."]}, "run_times": {"this_property": ["r²SCAN single point with electric field gradients (8 atoms, 2,916 k-points): 55 s on 4 vCPUs (Intel Xeon).", "r²SCAN single point with electric field gradients on a coarser k-mesh as a check (8 atoms, 1,372 k-points): 72 s on 4 vCPUs (Intel Xeon).", "r²SCAN single point (8 atoms, 722 k-points): 33 s on 4 vCPUs (AMD EPYC).", "Together these used 11 vCPU-minutes."]}}